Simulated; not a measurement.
{"what": "The passage of one Mn atom through graphene with a divacancy whose 4 rim atoms each carry one H.", "series": ["Metals through graphene with a divacancy whose 4 rim atoms each carry one H (the metal changes)", "Mn through openings in graphene (the opening changes)"], "method": "Plane-wave PAW DFT in our DFT code, with a smooth cutoff about 510 eV, Gaussian smearing of 0.05 eV, a dipole correction and a search for lower electronic states at each minimum and top. Structures, and every value that names no other method, are from r²SCAN+rVV10 on a shifted 2×2 k-mesh, at its own lattice constant. The values of HSE06+rVV10, rev-vdW-DF2, RPBE are single points at those structures, and not their own minima or saddles. HSE06's rVV10 has our DFT code's own fitted damping. RPBE has no dispersion. Each value under energies includes the change that r²SCAN+rVV10 gave on a shifted 4×4 k-mesh. The periodic cell is neutral, with one guest, and the sheet free-standing, with no substrate, metal film or field. Energies are static, with no zero-point or thermal terms, and with collinear spin and no spin–orbit coupling.", "search": "The learned potential PET-MAD-S 1.6 proposed the structures: it dropped the atom on up to ten spots of each face (or of one, where they're alike) and put it at 16 random places in the sheet, all within 2.5 Å of the defect's middle, and relaxed 1 way through, of which 1 had its minima relaxed in DFT. The minima and tops given here were then relaxed in r²SCAN+rVV10, with every atom free and the cell fixed, the tops by a climbing elastic band. The atom was also dropped into the widest channel in r²SCAN+rVV10 itself. The path is the lowest over all those hops, which may be joined through copies by symmetry. Hops that looked far lower than the highest weren't climbed. No path was tried on which the atom stays behind in place of one of the sheet's, so a lower route may exist. Bands were split at their relaxed dips, which then count as stops.", "lab_check": "The barriers are unchecked, as we found no measured one for a metal's passage through a known opening. Against related measurements, mostly on supported sheets or bulk crystals, r²SCAN+rVV10 missed two of our marks. Taking a top under the free atom's energy plus 0.3 eV as passable, it gave 4 of 5 reported outcomes (3 of them inferred with DFT's help), but not the only one that was blocked, Au at bilayer silica. For K on graphene it gave a binding 46% (0.46 eV) stronger, and a height just over 7% lower, than those on graphite, against marks of 25% and 7%. It met our marks on 6 bond lengths in graphene's holes (1.2% off on average; 4 are EXAFS fits of N-doped carbon powders) and on adatoms' sites and magnetism (5 of 6 right, but not Co's site).", "known_errors": "The search can miss a lower path or minimum. A second one, with other random starts and twice the effort, moved 5 of 58 random cases' barriers by over 0.1 eV: one down by 0.4 eV (53%), and four up by 8 to 14%. Another learned potential led DFT to a barrier over 0.1 eV lower in 2 of 27 (by 4 to 5%), and to such a deeper minimum in 1 of 28 (by 7% of its binding). Cells about twice as large moved 10 barriers by 0.05 eV on average (1.5% of their mean, but 45% of the smallest), and their binding energies by up to 7%, though the cases that depend most on the k-mesh weren't among them. In 4 cases VASP, on the same structures, differed by up to 0.02 eV in the barrier (at most 8%) and up to 0.13 eV in the binding energy (29% of that one).", "definitions": "A minimum counts if the guest has pulled none of the sheet's atoms from its place and lies within 3.3 Å of the defect's axis, or else only where no other was found. A landing is the lowest such one that an atom dropped from that side relaxed into, which can lie within the sheet, or at which the proposed paths stopped at over 0.5 Å from the middle on that side, if the way from there has the same top. A barrier is the path's top over that landing, so it leaves out the energy to get away again afterwards. The binding energy is the free atom's and the empty sheet's, less that of the deepest minimum that counts, which needn't lie on the path. A height is over the sheet's middle plane, as that lies about the atom. The solid metal is Mn started in its antiferromagnetic γ form, which in r²SCAN+rVV10 slides to bcc.", "empty_sheet": {"cell": "C70H4", "unstrained_lattice_constant_A": 2.455, "faces_are_alike": true, "widest_straight_channel_radius_to_the_nuclei_A": 1.35, "buckling_A": 1.16, "cell_moment_muB": {"r²SCAN+rVV10": 0.0, "HSE06+rVV10": 0.0, "rev-vdW-DF2": 0.0, "RPBE": 0.0}, "work_function_of_the_upper_face_eV": 4.27, "about": "This is the lowest form that was found from starts near the plain cut. One whose atoms have hopped to other sites could be lower.", "largest_move_as_the_opening_relaxed_A": 1.48}, "free_atom_moment_muB": {"r²SCAN+rVV10": 5.0, "HSE06+rVV10": 5.0, "rev-vdW-DF2": 5.0, "RPBE": 5.0}, "outcome": "In r²SCAN+rVV10 the cell's moment is 5 μB at the upper landing and 3 at the top, so the barrier assumes that the spin changes freely on the way.", "energies": {"barrier_from_above_eV": {"r²SCAN+rVV10": 0.79, "HSE06+rVV10": 1.05, "rev-vdW-DF2": 0.41, "RPBE": 0.49}, "binding_energy_eV": {"r²SCAN+rVV10": 0.8, "HSE06+rVV10": 0.44, "rev-vdW-DF2": 0.6, "RPBE": 0.1}, "top_over_the_free_atom_eV": {"r²SCAN+rVV10": -0.01, "HSE06+rVV10": 0.61, "rev-vdW-DF2": -0.19, "RPBE": 0.39}, "deepest_minimum_over_the_solid_metal_eV": {"r²SCAN+rVV10": 2.66}, "top_over_the_solid_metal_eV": {"r²SCAN+rVV10": 3.44}, "deepest_minimum_over_an_adatom_on_the_perfect_sheet_eV": {"r²SCAN+rVV10": -0.39, "HSE06+rVV10": -0.41, "rev-vdW-DF2": -0.41, "RPBE": -0.33}, "top_over_an_adatom_on_the_perfect_sheet_eV": {"r²SCAN+rVV10": 0.4, "HSE06+rVV10": 0.64, "rev-vdW-DF2": 0.0, "RPBE": 0.16}}, "agreement": {"barrier_from_above": "The 4 functionals span 0.64 eV (81% of r²SCAN+rVV10's value), and agree on the sign.", "binding_energy": "The 4 functionals span 0.70 eV (88% of r²SCAN+rVV10's value), and agree on the sign.", "top_over_the_free_atom": "The 4 functionals span 0.80 eV, and differ in sign."}, "rates": {"about": "log₁₀ of the passages a second of an atom at the upper landing, by Arrhenius's law with an assumed, and not calculated, attempt frequency of 10¹³ per second. It leaves out getting away on the far side, and the atom's leaving by easier ways.", "at_100_C": {"r²SCAN+rVV10": 2.3, "HSE06+rVV10": -1.2, "rev-vdW-DF2": 7.5, "RPBE": 6.4, "spread_in_decades": 8.6}, "at_400_C": {"r²SCAN+rVV10": 7.1, "HSE06+rVV10": 5.1, "rev-vdW-DF2": 9.9, "RPBE": 9.3, "spread_in_decades": 4.8}}, "landing_from_above": {"height_A": 1.81, "nearest_neighbours_A": {"C": [2.27, 2.28, 2.39, 2.39]}, "guest_hirshfeld_moment_muB": 5.18, "guest_bader_charge_e": 0.64, "largest_move_of_a_sheet_atom_A": 0.16, "cell_moment_muB": {"r²SCAN+rVV10": 5.0, "HSE06+rVV10": 5.0, "rev-vdW-DF2": 5.0, "RPBE": 5.0}, "work_function_of_the_upper_face_eV": 4.17}, "top_of_the_path": {"height_A": 1.04, "nearest_neighbours_A": {"H": [1.83], "C": [1.97, 2.11, 2.28]}, "guest_hirshfeld_moment_muB": 3.69, "guest_bader_charge_e": 1.07, "largest_move_of_a_sheet_atom_A": 0.92, "cell_moment_muB": {"r²SCAN+rVV10": 3.0, "HSE06+rVV10": 3.0, "rev-vdW-DF2": 3.0, "RPBE": 3.0}, "work_function_of_the_upper_face_eV": 3.93, "energy_of_bending_the_sheet_alone_eV": 2.25}, "path": {"about": "From above to below, in r²SCAN+rVV10, without the finer mesh. Energies count from the landing from above, and the images' include the smearing's entropy.", "steps": [{"minimum_eV": 0.0, "height_A": 1.81, "nearest_neighbours_A": {"C": [2.27, 2.28, 2.39, 2.39]}}, {"hop": "climbed", "top_eV": 0.63, "images_height_A": [1.86, 1.68, 0.95, 0.57], "images_eV": [0.03, 0.2, 0.63, 0.3], "images_cell_moment_muB": [5.0, 5.0, 5.0, 3.0]}, {"minimum_eV": 0.3, "height_A": 0.57, "nearest_neighbours_A": {"H": [2.0], "C": [2.02, 2.03, 2.13, 2.14]}}, {"hop": "climbed", "top_eV": 0.79, "images_height_A": [0.57, 0.74, 1.04, 0.8, 0.02], "images_eV": [0.3, 0.44, 0.79, 0.65, 0.32], "images_cell_moment_muB": [3.0, 3.0, 3.0, 3.0, 3.0]}, {"minimum_eV": 0.32, "height_A": 0.02, "nearest_neighbours_A": {"H": [1.91, 1.91, 1.92, 1.92], "C": [2.01, 2.01, 2.02, 2.02]}}, {"hop": "climbed", "top_eV": 0.79, "images_height_A": [0.02, -0.01, -0.58, -0.9, -0.97, -1.04, -0.88, -0.67, -0.57], "images_eV": [0.32, 0.32, 0.65, 0.65, 0.71, 0.79, 0.63, 0.36, 0.3], "images_cell_moment_muB": [3.0, 3.0, 3.0, 3.0, 3.0, 3.0, 3.0, 3.0, 3.0]}, {"minimum_eV": 0.3, "height_A": -0.57, "nearest_neighbours_A": {"H": [2.0], "C": [2.02, 2.03, 2.13, 2.14]}}, {"hop": "a copy of another by symmetry", "top_eV": 0.63, "images_height_A": [-0.57, -0.95, -1.68, -1.86], "images_eV": [0.3, 0.63, 0.2, 0.03], "images_cell_moment_muB": [3.0, 5.0, 5.0, 5.0]}, {"minimum_eV": 0.0, "height_A": -1.81, "nearest_neighbours_A": {"C": [2.27, 2.28, 2.39, 2.39]}}], "crosses_this_far_from_the_axis_A": 0.0}, "structures": {"about": "Cartesian positions in Å, from r²SCAN+rVV10, of the guest and of 24 of the sheet's atoms about its way.", "cell": [[14.728, 0.0, 0.0], [-7.364, 12.755, 0.0], [0.0, 0.0, 14.0]], "empty": ["C -1.83 2.49 0.25", "C -0.61 1.87 0.58", "C 1.84 -3.91 -0.16", "C 0.61 -1.87 -0.58", "C 1.83 -2.49 -0.25", "C 1.92 0.40 0.58", "C 3.07 -0.34 0.25", "C 0.61 2.52 0.52", "C 1.87 1.79 0.52", "C 3.05 -1.76 0.00", "C 3.08 2.50 0.30", "C -4.30 -0.36 -0.16", "C -3.08 -2.50 -0.30", "C -3.07 0.34 -0.25", "C -1.92 -0.40 -0.58", "C -3.05 1.76 0.00", "C -0.62 -3.92 -0.30", "C 0.61 -4.62 -0.20", "C -1.87 -1.79 -0.52", "C -0.61 -2.52 -0.52", "H -1.04 0.14 -0.86", "H -0.64 0.83 0.86", "H 1.04 -0.14 0.86", "H 0.64 -0.83 -0.86"], "landing_from_above": ["Mn -0.87 -1.51 1.43", "C -1.82 2.49 0.30", "C -0.60 1.89 0.62", "C 1.84 -3.90 -0.16", "C 0.58 -1.84 -0.43", "C 1.82 -2.48 -0.16", "C 1.94 0.43 0.62", "C 3.07 -0.33 0.30", "C 0.63 2.54 0.56", "C 1.89 1.81 0.56", "C 3.04 -1.76 0.08", "C 3.09 2.51 0.32", "C -4.30 -0.36 -0.16", "C -3.10 -2.52 -0.40", "C -3.06 0.34 -0.16", "C -1.88 -0.41 -0.43", "C -3.04 1.75 0.08", "C -0.63 -3.95 -0.40", "C 0.61 -4.63 -0.26", "C -1.88 -1.82 -0.58", "C -0.63 -2.54 -0.58", "H -1.02 0.14 -0.77", "H -0.61 0.86 0.92", "H 1.05 -0.10 0.91", "H 0.63 -0.82 -0.78"], "top_of_the_path": ["Mn 0.03 -0.78 0.70", "C -1.84 2.51 0.14", "C -0.61 1.91 0.32", "C 1.84 -3.91 -0.19", "C 0.65 -1.86 -0.84", "C 1.85 -2.50 -0.34", "C 1.81 0.33 0.58", "C 3.04 -0.36 0.18", "C 0.62 2.54 0.44", "C 1.83 1.78 0.47", "C 3.05 -1.77 -0.07", "C 3.05 2.48 0.31", "C -4.30 -0.35 -0.16", "C -3.08 -2.50 -0.24", "C -3.07 0.36 -0.30", "C -1.91 -0.41 -0.65", "C -3.06 1.77 -0.09", "C -0.62 -3.93 -0.31", "C 0.61 -4.63 -0.22", "C -1.87 -1.81 -0.54", "C -0.62 -2.54 -0.61", "H -1.16 0.09 -1.25", "H -0.60 0.86 0.20", "H 1.50 -0.02 1.65", "H 0.76 -1.12 -1.63"]}, "run_times": ["relaxation with r²SCAN+rVV10 in our DFT code (2 atoms): 4 s on 8 vCPUs (AMD EPYC).", "starting structures, relaxed by the learned potential PET-MAD-S 1.6 (74 atoms): 76 s on 4 vCPUs (AMD EPYC).", "r²SCAN+rVV10 relaxations in our DFT code, with searches for lower electronic states, 18 runs (74 to 75 atoms): 94 to 637 s each on 16 vCPUs (AMD EPYC, Intel Xeon).", "a search for resting places and paths, by the learned potential PET-MAD-S 1.6 (75 atoms): 1,023 s on 8 vCPUs (AMD EPYC).", "r²SCAN+rVV10 climbing elastic band in our DFT code, with a search for lower electronic states at its top, 3 runs (75 atoms): 934 to 1,766 s each on 16 vCPUs (AMD EPYC).", "single points in our DFT code, with searches for lower electronic states, by r²SCAN+rVV10, rev-vdW-DF2, RPBE, 4 runs (1 to 75 atoms): 64 to 454 s each on 16 vCPUs (AMD EPYC).", "HSE06+rVV10 single point in our DFT code, started from r²SCAN+rVV10's, with searches for lower electronic states, 4 runs (1 to 75 atoms): 12 to 33 s each on one H200.", "single points in our DFT code, with searches for lower electronic states, by r²SCAN+rVV10 (74 atoms): 221 s on 16 vCPUs (AMD EPYC).", "r²SCAN+rVV10 relaxation of the solid metal in our DFT code (2 atoms): 24 s on 8 vCPUs (AMD EPYC)."]}